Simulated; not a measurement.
{"formula": "Tl4Mn3InF12", "space_group": "Im-3m", "property": "orbital make-up of the electronic states", "method": {"name": "r²SCAN+U (U = 1.7 eV on Mn), with Löwdin's projections of the states", "program": "our DFT code", "known_error": "In our tests on eleven compounds of Cr to Ni, VASP's U, which acts on other orbitals than our DFT code's, gave the d states 1 to 9 points more of the valence edge, in one made the lowest empty state another band's, and moved the d states' centre up by up to 0.4 eV and the anion's p down by up to 0.6 in the five where those were compared, while another choice of orbitals often changes a share by 10 to 60% of itself."}, "notes": ["Our DFT code projects the states on free atoms' orbitals, made orthogonal by Löwdin's method, and our own script averages over energy, so counts and shares are approximate.", "A shell's centre is the mean energy of the middle 80% of its filled states, over all its element's atoms, and its marks are the means around their 10% and 90% points. Its count includes its share of the bonds, so a formally empty shell has one too.", "What a shell has below the lowest energy that is counted, as in the 2s bands of N, O and F, is left out, so its count can be short.", "Energies are from the valence-band top, and states are counted down to −12 eV, or −17 for Tl 6s and In 5s. A shell may have gaps between its marks, so its centre is a mean and needn't be a level. Weight in a distant band can pull a mark far out, and the centre too.", "The U lowers the filled states of the shell that it acts on and raises the empty ones, so these figures depend on its size.", "The shares of the highest filled and the lowest empty state are means over any states that are degenerate with them. Those within 0.3 eV can differ, since a flatter band nearby can outweigh that state.", "The rest of the states lies in shells that aren't named, such as most elements' outer s, or in no orbital, as between the atoms. Most metals' empty p shells aren't projected on, so their neighbours' counts and shares take in part of that weight.", "These states are calculated without spin–orbit coupling, which would split In 5p and Tl 6p.", "The remaining notes are on the crystal's structure and ground state.", "In our tests on five chlorides and bromides, the gap in r²SCAN with a U was up to 1.5 eV too narrow. We have tested no fluoride, whose gap may be several eV too narrow.", "r²SCAN+U can choose the wrong magnetic order, or give one to a crystal that really has none."], "caution": "The crystal's structure or ground state is in some doubt; see the notes after the results.", "values": {"filled_shells": {"Tl 6s": {"electrons_per_atom": 1.9, "centre_eV": -5.72, "lower_mark_eV": -8.0, "upper_mark_eV": -4.1}, "Tl 6p": {"electrons_per_atom": 0.5, "centre_eV": -6.29, "lower_mark_eV": -7.7, "upper_mark_eV": -1.8}, "Mn 3d": {"electrons_per_atom": 5.1, "centre_eV": -4.01, "lower_mark_eV": -7.3, "upper_mark_eV": -2.5}, "In 5s": {"electrons_per_atom": 0.9, "centre_eV": -4.46, "lower_mark_eV": -9.2, "upper_mark_eV": -0.1}, "In 5p": {"electrons_per_atom": 0.6, "centre_eV": -7.77, "lower_mark_eV": -8.2, "upper_mark_eV": -5.4}, "F 2p": {"electrons_per_atom": 5.6, "centre_eV": -6.44, "lower_mark_eV": -7.9, "upper_mark_eV": -4.9}}, "shares_within_0.3_eV_of_the_valence_band_top_percent": {"In 5s": 44, "Tl 6p": 20, "F 2p": 20, "Tl 6s": 3, "Mn 3d": 3, "the rest": 8}, "shares_within_0.3_eV_of_the_conduction_band_bottom_percent": {"In 5s": 37, "Tl 6p": 26, "F 2p": 21, "Tl 6s": 4, "Mn 3d": 3, "In 5p": 1, "the rest": 9}, "shares_of_the_highest_filled_state_percent": {"In 5s": 47, "F 2p": 22, "Tl 6p": 19, "Tl 6s": 5, "the rest": 7}, "shares_of_the_lowest_empty_state_percent": {"In 5s": 41, "Tl 6p": 27, "F 2p": 18, "Tl 6s": 5, "Mn 3d": 1, "the rest": 8}}, "structure": {"cell": {"a": 8.607}, "sites": [["Tl", "8c", 0.25, 0.25, 0.25], ["Mn", "6b", 0, 0.5, 0.5], ["In", "2a", 0, 0, 0], ["F", "12d", 0.25, 0, 0.5], ["F", "12e", 0.2598, 0, 0]], "relaxed_in": "r²SCAN+U (U = 1.7 eV on Mn)", "starting_structure": "a calculated one from the Alexandria database"}, "ground_state": {"method": "r²SCAN+U", "program": "our DFT code", "energy_above_hull_meV_per_atom": 61, "magnetic_order": "antiferromagnetic"}, "notes_on_the_results": {"notes": ["The remaining notes are on the crystal's structure and ground state.", "The electrons with a U may settle in several states, and this is the lowest that a search found in this cell.", "The ground state's band edges weren't searched for again with spin–orbit coupling, so its gap with that may be too wide."]}, "run_times": {"this_property": ["Our DFT code, r²SCAN+U single point with density of states (40 atoms, 4×4×4 k-mesh, 7×7×7 k-mesh for the density of states, spin-polarised): 75 s on 16 vCPUs (Intel Xeon)."]}}